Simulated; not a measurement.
{"formula": "MnRuRhSi", "space_group": "F-43m", "property": "magnetic ground state among collinear orders", "method": {"name": "r²SCAN", "program": "dft", "known_error": "On metals of V to Ni other than oxides and halides in our tests, it told rightly whether a magnet has a net moment or is an antiferromagnet in 82 of 96, made strong magnets' net moments 14% too large on average, and gave moments to 13 of 22 that have no magnetic order. Its competing phases and elements may have used any of our builds. Put on one zero, their energies agreed within 0.13 meV per atom in nine of ten, but about one magnetic run in fifty ended in another state."}, "notes": ["The moments are spins alone, and a site's is that within a sphere whose radius is about 0.4 of its atom's shortest bond.", "Plain r²SCAN's moments in the antiferromagnetic metals that we tested were about right where the measured ones are large, but 1 to 2 μB too high where those are about 2 μB or less. Plain r²SCAN also gives moments, small or large, to many metals that have no magnetic order."], "caution": "Some of these results are doubtful; see the notes after them.", "values": {"magnetic_order": "antiferromagnetic", "kind_of_order_is_decided_in_this_method": true, "net_moment_μB_per_formula_unit": 0.0, "site_moments_μB": {"Mn": [3.67, -3.67, 3.64, -3.64], "Ru": [0.29, -0.29, 0.13, -0.13], "Rh": [0.43, -0.43, 0.21, -0.21]}, "list_of_orders": [{"order": "the ground state's order (spins opposed in 1/4 of the Mn–Mn pairs at 4.18 Å and half at 5.91 Å)", "energy_meV_per_magnetic_atom": -1.5}, {"order": "parallel spins", "energy_meV_per_magnetic_atom": 0}, {"order": "spins opposed in half of the Mn–Mn pairs at 4.18 Å and all at 5.91 Å", "energy_meV_per_magnetic_atom": 14.0}, {"order": "spins opposed in 1/3 of the Mn–Mn pairs at 4.18 Å and 1/3 at 5.91 Å", "energy_meV_per_magnetic_atom": 43}]}, "structure": {"cell": {"a": 5.918}, "sites": [["Mn", "4a", 0, 0, 0], ["Ru", "4c", 0.25, 0.25, 0.25], ["Rh", "4d", 0.75, 0.75, 0.75], ["Si", "4b", 0.5, 0.5, 0.5]], "relaxed_in": "r²SCAN", "starting_structure": "a calculated one from the Alexandria database"}, "ground_state": {"method": "r²SCAN", "program": "dft", "energy_above_hull_meV_per_atom": 15}, "notes_on_the_results": {"notes": ["By their coarse meshes of k-points, the list's energies can be several meV off.", "Spins are opposed in 1/4 of the Mn–Mn pairs at 4.18 Å and in half at 5.92 Å. The spins form (111) layers 3.4 Å apart, two up and two down.", "This is the lowest state found from seven collinear starts. The list's distances and energies, per Mn, are from rougher runs with fewer k-points, on the structure relaxed from parallel spins. With the two compared states relaxed and with the full k-points, this state lies 6.7 meV per Mn below parallel spins. The list leaves out further states, from +70 up.", "In its magnetic order, a distortion strains the crystal by up to 0.3% and shifts atoms by up to 0.04 Å, which is averaged out in the structure that is given."]}}